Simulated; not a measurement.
{"material": "amorphous SiO₂/largely crystalline HfO₂ with an oxide layer of 50% Sm and 50% Ti", "family": "dipole layers between amorphous silica and largely crystalline hafnia", "design": {"dopant": "Ti", "codopant": "Sm", "share": 50}, "added_cations_1e14_per_cm2": {"Sm": 3.63, "Ti": 3.63}, "method": "Learned potentials made this structure. NEP89 quenched the two films, and PET-MAD relaxed them, and then, with every mass set to 25 u, melted the middle of the stack at 5000 K, held it at 3200 K for 4.5 ps, cooled it to 1400 K in 9 ps and then to 100 K, and relaxed it. r²SCAN in our DFT code at 500 eV (PAW, Γ point, dipole correction) then relaxed it for up to 12 steps, towards 0.12 eV/Å. Atoms tagged 0 stayed where the potentials put them, and those tagged 2 moved as one body. The undoped stacks' and crystalline oxides' values were calculated beforehand in our DFT code, with the same PAW files. A threshold shift is the vacuum step of a blank, which is the same stack with a layer of HfO₂, less this stack's. The learned potential is poor for open 4f shells, so it melted Y in place of Sm, and only the DFT relaxation tells the two apart. There Sm is trivalent, with its 4f electrons held in the core, so their levels are left out of the gap.", "check_against_measurements": "This method missed its check: for six elements, differences between mean shifts were 0.32 V off, where 0.25 was allowed and predicting no change gives 0.44. That supports a large change's direction, and not its size. The other quantities are unchecked. No measured shift was compared for Sm. Measured with Ti alone, in other stacks: about +0.25 V for 1 nm of its oxide (Maeng et al., Applied Physics Letters 96, 082905, 2010).", "limits": "There is no silicon channel, gate metal or fixed charge, and the layer was put at the interface by hand. The potentials have no explicit long-range electrostatics. PET-MAD's energies favour large dipoles more than r²SCAN's do, so it probably exaggerates differences between layers. The slab's free faces can set its gap. The melt's height is fixed by an assumed volume for each oxide, which the added thickness mostly repeats.", "note": "This is one small glass. Its step scatters from glass to glass by 0.6 to 1.2 V, depending on the layer, so only the mean of many is a prediction. A state's shares are as our DFT code divides it among the atoms, and another division would give other shares.", "caution": "Some of these results are doubtful; see the notes after them.", "zero_of_the_shifts": "The blank only adds HfO₂ to HfO₂, which should shift nothing, yet its vacuum step lies 0.26 ± 0.05 V from that of the stack with no layer, for an unknown cause. So the zero of these shifts is unsure by about that much, and those from the blank were mostly more negative than the measured ones. This layer's mean shift is negative from the blank and positive from the stack with no layer, so the calculation doesn't show which way it moves a threshold.", "threshold_shift_of_all_cells_V": {"mean": -0.202, "standard_error": 0.065, "cells": 126, "mean_from_the_stack_with_no_layer": 0.062}, "r2SCAN": {"vacuum_step_hafnia_less_silica_eV": -3.009, "slab_gap_eV": 2.628, "highest_filled_state_shares": {"O": 0.94, "Si": 0.03, "Hf": 0.0, "Ti": 0.02, "Sm": 0.01}, "lowest_empty_state_shares": {"O": 0.24, "Si": 0.0, "Hf": 0.04, "Ti": 0.71, "Sm": 0.01}, "threshold_shift_V": 1.113, "largest_force_left_eV_per_angstrom": 0.206, "dopants": {"Sm": {"effective_coordination_number": 6.1, "oxygen_bond_angstrom": 2.362, "share_of_its_oxygens_on_Si": 0.38, "share_of_its_oxygens_on_Hf": 0.62}, "Ti": {"effective_coordination_number": 4.46, "oxygen_bond_angstrom": 1.883, "share_of_its_oxygens_on_Si": 0.29, "share_of_its_oxygens_on_Hf": 0.53}}, "Si_O_Si_bridges": 42, "oxygens_on_one_Si": 13, "O_O_bonds": 0}, "structure_from_the_learned_potentials": {"cell_angstrom": [10.5, 10.5, 29.0], "elements": "O O O O Si Si O Si Si Si Si O O Si O O O O Si O O O Si O O O Si Si O Si Si Si Si O O O O Si O O O Si O Si O O O O Si O O O O O O Si Si O Si O O O O O Si O O O O Si O O Hf O O O O O O O O O O O O O O Hf O Hf O Hf O O Hf O O O O O Hf Hf O Hf O O O O O Hf O Hf Hf Hf O Hf O Hf O Hf O O O O O O Hf Hf Hf O Hf O O O Hf Hf Hf O O O O Hf Hf O Ti Sm O O O Sm O O Ti O O O O O Sm O Sm O Ti O Ti O", "tags": "1110011010111111010010010010010001010111011110111000001101001110101001011121111211222112221122121211212122222221122212121212111222121121211211121111111111111111111111", "positions_angstrom": [[1.38, 3.262, 10.436], [7.778, 4.86, 12.586], [8.744, 1.412, 15.37], [1.158, 9.436, 7.265], [10.282, 9.322, 8.071], [6.938, 6.221, 12.388], [2.204, 0.882, 9.968], [3.871, 9.848, 6.579], [7.887, 2.572, 14.573], [7.702, 5.45, 6.53], [3.616, 0.306, 9.448], [4.118, 6.593, 10.802], [1.029, 5.782, 11.068], [9.698, 4.192, 16.362], [3.965, 8.322, 12.73], [8.126, 2.43, 12.958], [6.388, 6.367, 6.331], [10.228, 9.05, 12.104], [8.786, 3.986, 8.924], [4.925, 8.612, 6.409], [10.216, 4.693, 9.082], [4.45, 1.598, 8.9], [5.206, 7.167, 7.092], [8.277, 10.418, 10.905], [5.641, 7.363, 8.657], [8.546, 9.056, 5.491], [4.042, 6.765, 12.414], [4.771, 2.083, 7.387], [7.656, 3.997, 5.796], [1.13, 4.72, 9.835], [1.164, 9.407, 5.653], [3.706, 4.853, 7.987], [9.131, 0.048, 5.894], [4.931, 4.906, 9.074], [3.899, 6.18, 7.052], [8.219, 3.455, 10.347], [9.299, 10.493, 7.524], [7.475, 3.464, 11.816], [3.879, 0.093, 13.414], [5.422, 6.12, 13.067], [9.624, 7.906, 7.61], [9.894, 10.178, 11.002], [2.736, 6.02, 13.028], [7.248, 10.077, 12.123], [4.227, 10.073, 10.721], [0.422, 7.996, 5.245], [0.104, 1.095, 11.374], [6.714, 6.258, 10.764], [5.392, 6.28, 9.843], [3.931, 3.467, 7.155], [6.352, 2.299, 7.255], [4.395, 0.877, 6.344], [0.125, 0.099, 5.187], [2.744, 9.601, 5.394], [6.205, 8.842, 11.866], [1.532, 1.818, 11.094], [9.46, 7.758, 5.975], [0.14, 6.739, 13.557], [7.792, 2.586, 6.601], [8.871, 6.288, 5.755], [5.983, 0.575, 12.382], [8.142, 9.86, 13.437], [7.91, 7.275, 13.114], [8.246, 1.367, 5.612], [4.759, 9.682, 12.219], [8.867, 2.793, 7.813], [2.361, 2.084, 12.481], [2.251, 5.004, 8.686], [7.91, 5.144, 8.136], [1.127, 5.759, 12.702], [3.472, 9.816, 8.167], [10.46, 9.532, 9.632], [2.068, 2.465, 18.556], [1.24, 0.859, 14.901], [1.682, 9.443, 23.81], [5.852, 6.317, 16.18], [1.13, 4.431, 18.72], [9.026, 3.659, 17.858], [3.629, 4.024, 18.002], [6.925, 5.945, 23.812], [3.454, 9.402, 20.161], [8.706, 8.096, 18.081], [1.997, 7.693, 21.993], [9.74, 9.448, 23.76], [9.737, 5.952, 23.767], [8.631, 0.52, 18.034], [1.073, 7.362, 18.544], [5.778, 0.696, 23.381], [4.527, 4.203, 21.8], [8.369, 5.949, 22.291], [5.97, 9.509, 19.808], [4.932, 7.664, 19.774], [4.527, 0.696, 21.795], [7.253, 4.198, 21.997], [7.309, 2.292, 18.402], [7.252, 0.697, 21.996], [3.468, 5.923, 20.075], [4.483, 5.955, 23.758], [9.055, 5.911, 19.885], [0.656, 2.34, 20.01], [5.781, 4.197, 23.384], [4.757, 0.665, 19.669], [7.251, 7.697, 21.999], [4.906, 4.199, 19.66], [2.0, 0.696, 21.993], [9.779, 0.697, 21.806], [9.739, 2.447, 23.762], [6.926, 9.447, 23.813], [1.998, 4.199, 21.987], [3.115, 9.445, 22.277], [4.484, 9.448, 23.75], [9.949, 0.658, 19.63], [2.22, 9.368, 18.398], [0.535, 0.695, 23.388], [9.778, 4.199, 21.808], [5.777, 7.696, 23.385], [4.04, 8.997, 15.728], [0.535, 4.196, 23.388], [6.031, 5.839, 19.757], [0.532, 7.694, 23.391], [0.69, 9.553, 19.717], [1.681, 5.942, 23.811], [8.676, 9.51, 20.197], [1.682, 2.449, 23.804], [8.536, 3.926, 15.267], [3.36, 2.483, 20.13], [1.604, 2.831, 14.313], [3.118, 5.947, 22.279], [8.367, 9.447, 22.289], [4.484, 2.448, 23.749], [9.954, 4.034, 19.714], [6.926, 2.447, 23.808], [3.457, 3.181, 14.797], [0.657, 1.012, 17.879], [8.369, 2.447, 22.287], [9.884, 7.877, 19.634], [3.116, 2.448, 22.274], [5.94, 2.452, 19.923], [8.59, 2.423, 20.071], [9.78, 7.694, 21.807], [1.461, 9.341, 16.575], [2.446, 5.918, 18.209], [10.215, 0.233, 16.082], [4.527, 7.695, 21.797], [7.233, 9.506, 18.205], [0.828, 7.28, 15.643], [3.722, 7.805, 18.106], [9.735, 8.923, 15.292], [6.685, 9.273, 16.494], [7.578, 6.056, 17.823], [5.898, 3.258, 11.702], [6.263, 2.763, 14.857], [5.293, 8.049, 16.549], [3.237, 0.703, 18.263], [0.81, 4.279, 13.291], [6.266, 7.757, 18.253], [2.559, 5.983, 16.3], [6.305, 3.962, 17.807], [4.903, 4.332, 15.995], [0.573, 3.385, 16.074], [4.723, 2.206, 13.098], [9.715, 5.79, 16.617], [2.683, 9.833, 14.723], [1.774, 8.597, 14.104], [9.275, 8.4, 13.504], [6.098, 0.759, 18.073]]}, "structure_after_r2SCAN": {"cell_angstrom": [10.5, 10.5, 29.0], "elements": "O O O O Si Si O Si Si Si Si O O Si O O O O Si O O O Si O O O Si Si O Si Si Si Si O O O O Si O O O Si O Si O O O O Si O O O O O O Si Si O Si O O O O O Si O O O O Si O O Hf O O O O O O O O O O O O O O Hf O Hf O Hf O O Hf O O O O O Hf Hf O Hf O O O O O Hf O Hf Hf Hf O Hf O Hf O Hf O O O O O O Hf Hf Hf O Hf O O O Hf Hf Hf O O O O Hf Hf O Ti Sm O O O Sm O O Ti O O O O O Sm O Sm O Ti O Ti O", "tags": "1110011010111111010010010010010001010111011110111000001101001110101001011121111211222112221122121211212122222221122212121212111222121121211211121111111111111111111111", "positions_angstrom": [[1.213, 3.267, 10.361], [7.834, 4.784, 12.592], [8.728, 1.414, 15.401], [1.158, 9.436, 7.265], [10.282, 9.322, 8.071], [6.933, 6.1, 12.391], [2.128, 0.922, 9.772], [3.871, 9.848, 6.579], [7.914, 2.524, 14.503], [7.702, 5.45, 6.53], [3.576, 0.319, 9.416], [4.137, 6.639, 10.81], [1.037, 5.823, 10.978], [9.826, 4.12, 16.145], [4.208, 8.243, 12.865], [8.267, 2.362, 12.914], [6.388, 6.367, 6.331], [10.198, 9.0, 12.096], [8.786, 3.986, 8.924], [4.925, 8.612, 6.409], [10.187, 4.776, 8.989], [4.45, 1.598, 8.9], [5.206, 7.167, 7.092], [8.312, 10.401, 10.825], [5.641, 7.363, 8.657], [8.546, 9.056, 5.491], [4.077, 6.715, 12.419], [4.771, 2.083, 7.387], [7.656, 3.997, 5.796], [1.078, 4.743, 9.756], [1.164, 9.407, 5.653], [3.706, 4.853, 7.987], [9.131, 0.048, 5.894], [4.908, 4.906, 9.101], [3.899, 6.18, 7.052], [8.419, 3.412, 10.372], [9.299, 10.493, 7.524], [7.619, 3.396, 11.78], [3.944, 0.036, 13.426], [5.392, 5.898, 13.049], [9.624, 7.906, 7.61], [9.914, 10.126, 10.977], [2.708, 6.055, 12.992], [7.26, 10.003, 11.985], [4.07, 10.126, 10.783], [0.422, 7.996, 5.245], [0.117, 1.038, 11.365], [6.708, 6.182, 10.777], [5.397, 6.282, 9.836], [3.931, 3.467, 7.155], [6.352, 2.299, 7.255], [4.395, 0.877, 6.344], [0.125, 0.099, 5.187], [2.744, 9.601, 5.394], [6.211, 8.819, 11.605], [1.47, 1.809, 10.93], [9.46, 7.758, 5.975], [0.151, 6.74, 13.466], [7.792, 2.586, 6.601], [8.871, 6.288, 5.755], [6.01, 0.49, 12.326], [8.086, 9.787, 13.347], [7.805, 7.206, 13.159], [8.246, 1.367, 5.612], [4.804, 9.638, 12.17], [8.867, 2.793, 7.813], [2.387, 2.04, 12.262], [2.251, 5.004, 8.686], [7.91, 5.144, 8.136], [1.116, 5.763, 12.594], [3.472, 9.816, 8.167], [10.505, 9.483, 9.633], [2.424, 2.356, 18.422], [1.29, 0.818, 14.721], [2.195, 9.301, 23.601], [6.048, 6.334, 15.909], [1.446, 4.29, 18.466], [9.279, 3.618, 17.683], [3.939, 3.888, 17.835], [7.438, 5.803, 23.604], [3.902, 9.245, 19.912], [9.018, 7.995, 17.909], [2.51, 7.551, 21.785], [10.253, 9.306, 23.552], [10.249, 5.81, 23.559], [9.003, 0.329, 17.838], [1.421, 7.202, 18.223], [6.29, 0.553, 23.173], [5.04, 4.06, 21.591], [8.882, 5.806, 22.082], [6.423, 9.381, 19.582], [5.342, 7.515, 19.57], [5.04, 0.553, 21.586], [7.765, 4.055, 21.788], [7.678, 2.166, 18.158], [7.764, 0.554, 21.788], [3.88, 5.761, 19.891], [4.996, 5.813, 23.55], [9.51, 5.796, 19.747], [1.105, 2.237, 19.923], [6.294, 4.055, 23.176], [5.15, 0.541, 19.45], [7.764, 7.555, 21.791], [5.321, 4.039, 19.423], [2.513, 0.553, 21.784], [10.292, 0.554, 21.598], [10.252, 2.304, 23.553], [7.439, 9.305, 23.604], [2.51, 4.057, 21.779], [3.628, 9.302, 22.068], [4.997, 9.306, 23.541], [10.404, 0.543, 19.426], [2.749, 9.178, 18.014], [1.047, 0.553, 23.179], [10.291, 4.057, 21.599], [6.289, 7.554, 23.177], [3.983, 9.11, 16.058], [1.048, 4.053, 23.18], [6.434, 5.727, 19.512], [1.045, 7.552, 23.183], [1.144, 9.456, 19.323], [2.194, 5.799, 23.602], [9.181, 9.394, 20.031], [2.194, 2.306, 23.596], [8.511, 3.918, 15.21], [3.845, 2.346, 19.942], [1.629, 2.769, 14.065], [3.63, 5.804, 22.071], [8.88, 9.305, 22.08], [4.997, 2.305, 23.54], [10.318, 3.906, 19.503], [7.438, 2.304, 23.6], [3.444, 3.138, 14.591], [0.882, 1.204, 17.655], [8.882, 2.304, 22.079], [10.296, 7.777, 19.388], [3.629, 2.306, 22.066], [6.387, 2.301, 19.72], [9.017, 2.272, 19.836], [10.292, 7.551, 21.598], [1.461, 9.4, 16.505], [2.806, 5.754, 18.031], [10.306, 0.22, 15.993], [5.039, 7.553, 21.588], [7.546, 9.387, 17.933], [1.02, 7.222, 15.54], [4.091, 7.521, 17.951], [9.812, 8.924, 15.177], [6.89, 9.189, 16.213], [7.84, 5.91, 17.504], [6.07, 3.198, 11.52], [6.291, 2.692, 14.665], [5.499, 8.014, 16.349], [3.549, 0.593, 18.099], [0.813, 4.267, 13.125], [6.544, 7.693, 17.952], [2.94, 5.842, 16.119], [6.568, 3.813, 17.624], [4.98, 4.334, 15.703], [0.636, 3.31, 15.772], [4.706, 2.203, 12.831], [9.928, 5.71, 16.392], [2.748, 9.901, 14.723], [1.959, 8.624, 14.025], [9.222, 8.348, 13.476], [6.448, 0.634, 17.841]]}, "notes_on_the_results": {"known_limit": "Where our DFT code holds a lanthanide's 4f shell in the core, it uses pslibrary's PAW files with an added f projector. That projector was set by agreement with VASP, so a repeat in VASP isn't wholly independent. "}, "run_times": ["melt and quench of 2 cells with the learned potential PET-MAD, 64 runs (166 atoms): 2,433 to 7,972 s each on 4 vCPUs (AMD EPYC, Intel Xeon).", "r²SCAN relaxation in our DFT code, 128 runs (166 atoms): 126 to 1,040 s each on 16 vCPUs (AMD EPYC, Intel Xeon).", "HSE06 single point in our DFT code, 4 runs (166 atoms): 474 to 921 s each on 16 vCPUs (AMD EPYC)."]}